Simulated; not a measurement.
{"formula": "GaAlP2", "space_group": "I-42d", "property": "large polarons", "method": {"name": "r²SCAN, by Fröhlich's model and Feynman's solution of it, from the band masses, the Born charges and the vibrations at Γ", "program": "dft", "known_error": "In our tests on six simple semiconductors and halides, the electrons' coupling lay within 20% of the value that follows from measurements in five (listed by Devreese, arXiv:cond-mat/0004497) and was half of it in CuCl (whose measured phonon we took from memory), and holes, edges of d or f bands and compounds of Pb, Bi or Po weren't tested."}, "notes": ["Masses are in electron masses, at the polar phonons' energy from each band edge, and α is the Fröhlich coupling. The model leaves out short-range forces, which can trap a carrier whatever its α.", "Here k is in the reciprocal vectors of the cell that is given.", "The remaining notes are on the crystal's structure and ground state.", "The gap in r²SCAN is typically 20 to 30% too narrow, by our tests."], "structure": {"cell": {"a": 5.465, "c": 10.935}, "sites": [["Ga", "4a", 0, 0, 0], ["Al", "4b", 0, 0, 0.5], ["P", "8d", 0.2496, 0.25, 0.125]], "relaxed_in": "r²SCAN", "starting_structure": "a calculated one from the Alexandria database"}, "values": {"electron_frohlich_coupling": null, "electron_polaron_binding_meV": null, "electron_polaron_mass_m_e": null, "hole_frohlich_coupling": 0.309, "hole_polaron_binding_meV": 17, "hole_polaron_mass_m_e": 0.54, "mean_longitudinal_polar_phonon_meV": 54}, "ground_state": {"method": "r²SCAN", "program": "dft", "energy_above_hull_meV_per_atom": 4, "magnetic_order": "none"}, "notes_on_the_results": {"notes": ["ε∞ is 8.29 and ε₀ is 10.4, and 1/ε∞ − 1/ε₀, as a mean over directions, is 0.0247. The longitudinal polar modes that screen most lie between 44 and 59 meV.", "Electrons, at Γ: the conductivity mass is 0.37, and α uses ⟨√m⟩² = 0.41. Summed over the polar modes, α is 0.25, and with a mean phonon of 54 meV the length √(ħ/2mω) is 13.2 Å. The polaron is bound by 13.6 meV, and its mass is 0.38. With the band's anisotropy, the coupling adds to the polaron's mass, to first order, as α = 0.29 would in a round band. By direction and band, the masses run from about 0.25 to 1.5 or more, so one mass stands for them only roughly. None of these numbers for the electrons counts as a value, since in r²SCAN another valley at the zone-boundary point k = (0, 0, 1), or a flat stretch of the band, lies within 0.05 eV of their edge, and the model leaves that out.", "Holes, at Γ: the conductivity mass is 0.51, and α uses ⟨√m⟩² = 0.62, over 3 bands. Summed over the polar modes, α is 0.31, and with a mean phonon of 54 meV the length √(ħ/2mω) is 10.7 Å. The polaron is bound by 16.7 meV, and its mass is 0.54. By direction and band, the masses run from about 0.13 to 3.3 or more, so one mass stands for them only roughly.", "Each band within 0.12 eV of an edge is calculated out to 0.4 Å⁻¹ from it, and interpolated smoothly between the calculated directions. The conductivity mass is from the carriers' mean squared speed in those bands, by Boltzmann's weights. Their kT is set to two fifths of the phonons' energy, so that a parabolic band's current would be carried at that energy.", "For the coupling and the range of masses, a band is taken as a parabola in each direction, which understates α and the polaron's mass where it flattens further out. Where it doesn't reach the phonons' energy, the parabola is fitted where it comes nearest to that, and is rough. In the coupling, a split-off band counts by its Boltzmann factor at 300 K, or is left out if it's over 0.04 eV away and flat in some direction. A polaron's mass is the conductivity mass times the factor that Feynman's whole solution gives for the ellipsoid that best fits its band."]}, "run_times": {"this_property": ["r²SCAN DFPT Γ-point phonons, permittivity and Born charges with their ground state (8 atoms, 5×5×5 k-mesh, 5×5×5 k-mesh for the density and further k-points of its own for the field's response): 27 s on 16 vCPUs (AMD EPYC).", "r²SCAN single point with band energies, 4 runs (8 atoms, 75 k-points): from 4 s (bands at 3 k-points) to 26 s (bands at 169 k-points) on 4 vCPUs, summing to 47 s.", "Together these used 10 vCPU-minutes."]}}